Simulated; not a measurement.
{"material": "amorphous Hf₀.₇B₀.₃O₁.₈₅ on monolayer MoS₂", "family": "amorphous insulators on monolayer channels", "design": {"channel": "MoS2", "host": "Hf", "guest": "B", "share": 0.3, "nitrogen": 0}, "what": "one periodic stack of amorphous Hf₀.₇B₀.₃O₁.₈₅ and monolayer MoS₂, with two interfaces", "formula": "Hf28Mo12B12H8O78S24", "method": "A stack is periodic, with one perfect trigonal prismatic sheet of 12 formula units between the two faces of a film of the insulator. The film was melted and quenched alone by the learned potential PET-MAD, with every mass set to 25 u, and four hydrogens on each face, which extra anions balance (two H₂O in an oxide). Restraints kept it within 21 Å, the anions apart, and each hydrogen on an anion near its face. That potential, with D3's dispersion, laid the sheet on the film and set the stack's height. Then r²SCAN+rVV10 relaxed its atoms for up to about eight steps at Γ, and r²SCAN at one other k-point lined up the sheet and the film's middle by the potentials at their atoms. The insulator's edges are medians over 6 cells of the glass alone, which PET-MAD quenched and r²SCAN relaxed. They are from PBE0 with 1/ε∞ of exact exchange, in one snapshot of PET-MAD's zero-point and 300 K vibrations. The sheet is cut from the 2H crystal, as r²SCAN+rVV10 relaxes that. Its edges are the free sheet's in HSE06, each moved as spin–orbit coupling moves r²SCAN's. The code is our DFT code, but for the crystal, the spin–orbit shifts and the glass's ε∞, which are VASP's.", "check_against_measurements": {"summary": "This method failed its check, against 20 barriers for holes by photoemission on MoS₂ and WS₂ of one or more layers. A change of insulator was 1.31 eV off (root mean square), where 0.5 was allowed and predicting no change gives 1.28. The values were 1.0 eV off, and the worst, one each of TiO₂ and ZnO, 2.5 eV. Three changes of channel on silica were 0.95 eV off, against 0.57. Six conduction edges by internal photoemission were from 0.4 eV too low to 1.4 eV too high. These figures are from before hydrogen was tethered to the anions in the melt. The channel's gap, which the barrier for electrons subtracts, is unchecked, as are the density, the permittivity and the bonds.", "properties": {}}, "caveats": ["The barriers rest on the dipoles of the film's faces, which the potential and the assumed amount of hydrogen set, and the standard errors leave that out. The potential feels no long-range field, and nothing keeps a film unpolarised. So a stack's barriers are for the film's middle, between faces whose own can differ by 2 eV. An insulator that is grown on a sheet may meet it quite differently, and its screening of the sheet's gap isn't included.", "A stack has a gap if r²SCAN gives it over 0.3 eV at its one k-point. The others are averaged in, and the mean is unsound if they are the majority.", "By our own rule, a cell is partly crystallised if its cations' strongest Bragg peak is over half a perfect crystal's. Glassy ones have 0.15 to 0.4 of it, and some lie between.", "The hybrid's gaps of these glasses can miss those of real films by about 2 eV either way. Silica's is 9.9 eV against a measured 8.9 (Afanas'ev and Stesmans, 2000).", "The quick quench leaves defects in some films, such as molecules of water, or silicon with under four anions."], "against_photoemission": "This very pair wasn't compared. In the check's HfO₂ on multilayer MoS₂, the barrier for holes is 0.19 eV above the median of 2 series of measurements (whose values span 0.2 eV). This design may miss by another amount.", "this_stack": {"electron_barrier_ev": 2.391, "hole_barrier_ev": 2.336, "r2scan_gap_at_one_k_point_ev": 2.123}, "mean_of_all_stacks": {"electron_barrier_ev": 2.389, "hole_barrier_ev": 2.337, "percent_with_a_gap": 100.0}, "partly_crystallised": false, "strongest_bragg_peak_of_the_cations": 0.213, "closest_pair_across_without_hydrogen": {"atoms": "S–O", "angstrom": 2.84}, "hydrogens_on_no_anion": 0, "oxygens_with_two_or_more_hydrogens": 0, "quench_ps": 15.0, "structure_from_learned_potential": {"lattice_angstrom": [[11.0, 0.0, 0.0], [-5.5, 9.526, 0.0], [0.0, 0.0, 23.709]], "sites_fractional": [["Mo", 0.1598, 0.6513, 0.0644], ["S", 0.8266, 0.3174, 0.9992], ["S", 0.8274, 0.3176, 0.1298], ["Mo", 0.3252, 0.9829, 0.0635], ["S", 0.9936, 0.6514, 0.9991], ["S", 0.9941, 0.6512, 0.1304], ["Mo", 0.1593, 0.1498, 0.0647], ["S", 0.8272, 0.8171, 0.0003], ["S", 0.8269, 0.8172, 0.1309], ["Mo", 0.3263, 0.4839, 0.0651], ["S", 0.991, 0.1487, 0.9998], ["S", 0.9933, 0.1513, 0.1305], ["Mo", 0.4925, 0.8173, 0.0649], ["S", 0.1604, 0.4844, 0.9992], ["S", 0.1594, 0.485, 0.1302], ["Mo", 0.4926, 0.316, 0.0648], ["S", 0.1582, 0.9835, 0.9986], ["S", 0.1605, 0.984, 0.13], ["Mo", 0.6598, 0.6509, 0.0652], ["S", 0.327, 0.3173, 0.9998], ["S", 0.3263, 0.3166, 0.1304], ["Mo", 0.8256, 0.9833, 0.0656], ["S", 0.4931, 0.6503, 0.9998], ["S", 0.4927, 0.6511, 0.1307], ["Mo", 0.6588, 0.1504, 0.0648], ["S", 0.3266, 0.8165, 0.9986], ["S", 0.3256, 0.8181, 0.1298], ["Mo", 0.8278, 0.4847, 0.0647], ["S", 0.4933, 0.1508, 0.9986], ["S", 0.4894, 0.1475, 0.1291], ["Mo", 0.9938, 0.8171, 0.065], ["S", 0.6601, 0.4845, 0.9995], ["S", 0.6599, 0.4838, 0.1301], ["Mo", 0.9934, 0.3175, 0.0645], ["S", 0.6598, 0.9844, 0.9999], ["S", 0.6586, 0.9844, 0.1309], ["Hf", 0.0536, 0.1317, 0.6266], ["Hf", 0.6851, 0.409, 0.5295], ["O", 0.3396, 0.6232, 0.6091], ["O", 0.0835, 0.8853, 0.492], ["O", 0.4855, 0.3697, 0.6531], ["B", 0.9978, 0.9108, 0.5333], ["O", 0.4903, 0.6155, 0.4673], ["O", 0.0771, 0.6427, 0.5147], ["Hf", 0.9598, 0.6316, 0.5838], ["Hf", 0.8918, 0.7439, 0.4396], ["Hf", 0.0456, 0.509, 0.4518], ["O", 0.4637, 0.5056, 0.381], ["Hf", 0.3352, 0.5976, 0.403], ["Hf", 0.0862, 0.1451, 0.8287], ["O", 0.9305, 0.375, 0.2724], ["O", 0.7601, 0.4643, 0.6079], ["O", 0.296, 0.3881, 0.5467], ["O", 0.0844, 0.108, 0.4288], ["O", 0.3246, 0.961, 0.6817], ["Hf", 0.3121, 0.0062, 0.7692], ["O", 0.9796, 0.8339, 0.5842], ["O", 0.2652, 0.6977, 0.7018], ["Hf", 0.493, 0.6143, 0.5645], ["Hf", 0.7671, 0.974, 0.5312], ["O", 0.6816, 0.6912, 0.8201], ["O", 0.9498, 0.9404, 0.8393], ["O", 0.6375, 0.6668, 0.6281], ["O", 0.394, 0.2316, 0.3642], ["O", 0.204, 0.694, 0.8167], ["O", 0.1648, 0.4163, 0.4543], ["B", 0.9711, 0.367, 0.5658], ["O", 0.0643, 0.72, 0.3044], ["O", 0.8259, 0.0165, 0.6103], ["O", 0.9448, 0.2245, 0.7969], ["B", 0.0645, 0.6062, 0.8229], ["O", 0.5663, 0.8997, 0.6578], ["Hf", 0.0993, 0.8826, 0.6601], ["O", 0.0761, 0.077, 0.3324], ["O", 0.1581, 0.2823, 0.887], ["O", 0.6519, 0.0881, 0.5196], ["O", 0.5198, 0.4356, 0.5327], ["O", 0.0744, 0.8541, 0.3855], ["B", 0.6967, 0.268, 0.7196], ["O", 0.1901, 0.2102, 0.7616], ["O", 0.1936, 0.3265, 0.6609], ["O", 0.3166, 0.241, 0.4816], ["O", 0.3483, 0.9866, 0.4417], ["O", 0.4063, 0.1935, 0.7362], ["Hf", 0.7048, 0.5376, 0.6773], ["O", 0.5836, 0.8114, 0.5432], ["B", 0.607, 0.735, 0.8554], ["O", 0.468, 0.6834, 0.8475], ["O", 0.643, 0.3123, 0.455], ["O", 0.9703, 0.6537, 0.8268], ["B", 0.6273, 0.6614, 0.7611], ["O", 0.8292, 0.6058, 0.5153], ["Hf", 0.8998, 0.0419, 0.382], ["O", 0.0508, 0.0618, 0.5462], ["O", 0.2206, 0.0953, 0.6322], ["O", 0.7947, 0.0236, 0.7401], ["O", 0.5688, 0.7455, 0.7423], ["Hf", 0.7158, 0.2159, 0.2931], ["B", 0.8185, 0.1426, 0.7634], ["O", 0.1062, 0.8838, 0.7504], ["O", 0.8383, 0.1032, 0.3048], ["O", 0.3003, 0.5056, 0.7433], ["Hf", 0.9186, 0.7826, 0.7931], ["O", 0.0158, 0.4078, 0.7288], ["O", 0.5678, 0.0151, 0.2847], ["Hf", 0.3549, 0.3592, 0.7204], ["O", 0.2788, 0.7023, 0.4578], ["Hf", 0.3736, 0.8185, 0.6353], ["O", 0.8962, 0.338, 0.3979], ["B", 0.9933, 0.372, 0.7838], ["O", 0.7315, 0.4038, 0.7252], ["O", 0.6808, 0.8365, 0.8942], ["O", 0.6085, 0.1845, 0.3675], ["O", 0.9676, 0.9658, 0.6781], ["O", 0.9344, 0.5907, 0.411], ["O", 0.8919, 0.3746, 0.5203], ["O", 0.7444, 0.4263, 0.323], ["O", 0.2762, 0.9368, 0.3337], ["O", 0.4195, 0.9493, 0.559], ["O", 0.4315, 0.7596, 0.3553], ["O", 0.6179, 0.1875, 0.6757], ["Hf", 0.5883, 0.3686, 0.3804], ["O", 0.447, 0.9294, 0.7832], ["Hf", 0.7266, 0.8741, 0.6781], ["Hf", 0.2384, 0.0689, 0.4001], ["O", 0.8841, 0.1249, 0.4662], ["O", 0.0185, 0.4678, 0.6079], ["Hf", 0.4735, 0.9536, 0.3563], ["O", 0.0126, 0.4605, 0.8265], ["O", 0.5356, 0.1952, 0.5657], ["O", 0.8238, 0.8454, 0.3903], ["O", 0.1409, 0.5465, 0.3687], ["O", 0.6358, 0.2619, 0.2288], ["O", 0.7367, 0.2041, 0.7615], ["O", 0.1775, 0.7864, 0.601], ["O", 0.7692, 0.7231, 0.7293], ["Hf", 0.2481, 0.8399, 0.5026], ["B", 0.1369, 0.8322, 0.3389], ["B", 0.5479, 0.5702, 0.4268], ["O", 0.9352, 0.6744, 0.668], ["O", 0.0104, 0.2672, 0.5661], ["Hf", 0.7351, 0.188, 0.4391], ["Hf", 0.9639, 0.526, 0.3335], ["O", 0.5535, 0.5168, 0.7445], ["O", 0.6711, 0.0065, 0.3998], ["B", 0.3781, 0.347, 0.5195], ["Hf", 0.1187, 0.2385, 0.4932], ["Hf", 0.3726, 0.6983, 0.7785], ["O", 0.6724, 0.5681, 0.427], ["Hf", 0.4407, 0.1701, 0.6476], ["O", 0.8595, 0.8617, 0.5046], ["O", 0.2461, 0.0676, 0.8419], ["B", 0.5381, 0.0779, 0.5471], ["Hf", 0.1691, 0.4958, 0.6723], ["H", 0.995, 0.3413, 0.2663], ["H", 0.7627, 0.0152, 0.29], ["H", 0.666, 0.359, 0.2222], ["H", 0.0718, 0.0635, 0.2923], ["H", 0.2424, 0.0305, 0.8792], ["H", 0.1849, 0.3661, 0.908], ["H", 0.7808, 0.8748, 0.8894], ["H", 0.5426, 0.9905, 0.7702]]}, "structure_after_r2scan": {"lattice_angstrom": [[11.0, 0.0, 0.0], [-5.5, 9.526, 0.0], [0.0, 0.0, 23.709]], "sites_fractional": [["Mo", 0.1589, 0.6272, 0.0636], ["S", 0.8249, 0.293, 0.9978], ["S", 0.8267, 0.2937, 0.1294], ["Mo", 0.325, 0.9596, 0.0628], ["S", 0.9921, 0.6267, 0.9976], ["S", 0.9925, 0.627, 0.1297], ["Mo", 0.1587, 0.1269, 0.0634], ["S", 0.8259, 0.7938, 0.9981], ["S", 0.8255, 0.7932, 0.1297], ["Mo", 0.3261, 0.4602, 0.0637], ["S", 0.9904, 0.125, 0.9979], ["S", 0.9924, 0.1271, 0.1296], ["Mo", 0.492, 0.7937, 0.0639], ["S", 0.1592, 0.4608, 0.998], ["S", 0.1587, 0.46, 0.1294], ["Mo", 0.4918, 0.2927, 0.0638], ["S", 0.1582, 0.9602, 0.9971], ["S", 0.159, 0.9602, 0.1291], ["Mo", 0.6588, 0.6273, 0.0635], ["S", 0.3264, 0.2935, 0.998], ["S", 0.3252, 0.293, 0.1296], ["Mo", 0.8248, 0.9599, 0.0642], ["S", 0.4922, 0.6273, 0.9978], ["S", 0.4922, 0.6269, 0.1296], ["Mo", 0.6583, 0.1272, 0.0644], ["S", 0.3258, 0.7929, 0.9974], ["S", 0.325, 0.7939, 0.1295], ["Mo", 0.8261, 0.4602, 0.0637], ["S", 0.4926, 0.127, 0.9975], ["S", 0.4891, 0.1242, 0.1292], ["Mo", 0.992, 0.7932, 0.0636], ["S", 0.6588, 0.46, 0.9978], ["S", 0.6589, 0.4609, 0.1289], ["Mo", 0.992, 0.293, 0.0633], ["S", 0.6584, 0.9619, 0.999], ["S", 0.6583, 0.9604, 0.1304], ["Hf", 0.0543, 0.1394, 0.6271], ["Hf", 0.6825, 0.4178, 0.5292], ["O", 0.3403, 0.6312, 0.6099], ["O", 0.0895, 0.9008, 0.4917], ["O", 0.484, 0.3747, 0.6527], ["B", 0.001, 0.9211, 0.5332], ["O", 0.4903, 0.6216, 0.4683], ["O", 0.0733, 0.6565, 0.5126], ["Hf", 0.9591, 0.6379, 0.5832], ["Hf", 0.8931, 0.7511, 0.4405], ["Hf", 0.0451, 0.5182, 0.4522], ["O", 0.4598, 0.5102, 0.3819], ["Hf", 0.3339, 0.6053, 0.4038], ["Hf", 0.0898, 0.1517, 0.8298], ["O", 0.9303, 0.3788, 0.2734], ["O", 0.7602, 0.471, 0.6074], ["O", 0.2919, 0.3944, 0.5474], ["O", 0.083, 0.1158, 0.4287], ["O", 0.3239, 0.9673, 0.6821], ["Hf", 0.312, 0.0124, 0.769], ["O", 0.9832, 0.8423, 0.5837], ["O", 0.2669, 0.7064, 0.7027], ["Hf", 0.4923, 0.622, 0.5645], ["Hf", 0.7699, 0.9831, 0.5318], ["O", 0.6842, 0.6956, 0.82], ["O", 0.9501, 0.9468, 0.8394], ["O", 0.6368, 0.6719, 0.6281], ["O", 0.393, 0.2343, 0.3659], ["O", 0.204, 0.6943, 0.8177], ["O", 0.1631, 0.4241, 0.4546], ["B", 0.9711, 0.3751, 0.5664], ["O", 0.0616, 0.7261, 0.3045], ["O", 0.8258, 0.0227, 0.6111], ["O", 0.946, 0.2301, 0.7974], ["B", 0.0639, 0.61, 0.8243], ["O", 0.5668, 0.9052, 0.6588], ["Hf", 0.0996, 0.8886, 0.6603], ["O", 0.073, 0.0782, 0.3324], ["O", 0.1599, 0.2901, 0.8873], ["O", 0.6538, 0.0966, 0.52], ["O", 0.5168, 0.4426, 0.5335], ["O", 0.074, 0.8588, 0.3866], ["B", 0.6966, 0.2736, 0.7194], ["O", 0.1909, 0.2198, 0.7625], ["O", 0.1937, 0.3338, 0.6614], ["O", 0.3148, 0.2467, 0.4828], ["O", 0.3512, 0.9931, 0.4422], ["O", 0.4029, 0.1985, 0.7358], ["Hf", 0.7061, 0.5446, 0.677], ["O", 0.5861, 0.8198, 0.5438], ["B", 0.6102, 0.7397, 0.8555], ["O", 0.471, 0.6882, 0.8477], ["O", 0.6439, 0.3197, 0.4553], ["O", 0.9733, 0.6619, 0.8283], ["B", 0.63, 0.6675, 0.761], ["O", 0.8267, 0.6147, 0.516], ["Hf", 0.8976, 0.0465, 0.382], ["O", 0.0507, 0.0709, 0.5467], ["O", 0.2203, 0.102, 0.6317], ["O", 0.7957, 0.0294, 0.7406], ["O", 0.5712, 0.7519, 0.7431], ["Hf", 0.7145, 0.222, 0.2928], ["B", 0.8212, 0.1495, 0.7637], ["O", 0.1055, 0.8912, 0.7507], ["O", 0.8372, 0.1084, 0.3046], ["O", 0.3036, 0.5146, 0.7427], ["Hf", 0.9184, 0.7878, 0.7943], ["O", 0.0178, 0.4161, 0.7303], ["O", 0.5662, 0.0215, 0.2858], ["Hf", 0.356, 0.3665, 0.7201], ["O", 0.2807, 0.7086, 0.4606], ["Hf", 0.3748, 0.8256, 0.6359], ["O", 0.8966, 0.3464, 0.3982], ["B", 0.9924, 0.3774, 0.7851], ["O", 0.7302, 0.4092, 0.7248], ["O", 0.6853, 0.8409, 0.8942], ["O", 0.6087, 0.1907, 0.3683], ["O", 0.9692, 0.9724, 0.6779], ["O", 0.9314, 0.5954, 0.4108], ["O", 0.894, 0.3861, 0.5208], ["O", 0.7427, 0.43, 0.3232], ["O", 0.2747, 0.9417, 0.3344], ["O", 0.4221, 0.9603, 0.5608], ["O", 0.4319, 0.7685, 0.3573], ["O", 0.6147, 0.1914, 0.6765], ["Hf", 0.587, 0.3739, 0.3807], ["O", 0.4473, 0.936, 0.7823], ["Hf", 0.7274, 0.8798, 0.6786], ["Hf", 0.2357, 0.0734, 0.4019], ["O", 0.8851, 0.1335, 0.4663], ["O", 0.0213, 0.4769, 0.6081], ["Hf", 0.4724, 0.962, 0.3574], ["O", 0.0084, 0.464, 0.8282], ["O", 0.5391, 0.2055, 0.5658], ["O", 0.8232, 0.8506, 0.3914], ["O", 0.141, 0.5573, 0.3695], ["O", 0.635, 0.2671, 0.2282], ["O", 0.7413, 0.213, 0.7609], ["O", 0.1796, 0.7926, 0.6005], ["O", 0.7715, 0.7296, 0.7291], ["Hf", 0.2501, 0.8489, 0.5039], ["B", 0.1355, 0.8376, 0.3393], ["B", 0.5459, 0.5753, 0.4273], ["O", 0.9361, 0.6817, 0.6674], ["O", 0.006, 0.2721, 0.5666], ["Hf", 0.7364, 0.1962, 0.4392], ["Hf", 0.9622, 0.5319, 0.3334], ["O", 0.5551, 0.5232, 0.7443], ["O", 0.6734, 0.014, 0.4004], ["B", 0.3748, 0.3535, 0.5205], ["Hf", 0.1158, 0.246, 0.4928], ["Hf", 0.375, 0.7056, 0.7793], ["O", 0.6705, 0.573, 0.4273], ["Hf", 0.4391, 0.1757, 0.6469], ["O", 0.8621, 0.871, 0.5049], ["O", 0.2472, 0.0758, 0.8418], ["B", 0.541, 0.0878, 0.5477], ["Hf", 0.1703, 0.504, 0.6736], ["H", 0.9933, 0.3436, 0.2664], ["H", 0.7642, 0.0209, 0.2885], ["H", 0.6611, 0.3638, 0.2221], ["H", 0.0703, 0.0667, 0.2921], ["H", 0.2484, 0.0432, 0.8795], ["H", 0.189, 0.3772, 0.9064], ["H", 0.7854, 0.8806, 0.8879], ["H", 0.5425, 0.996, 0.7684]]}, "definitions": "The barrier for holes is the channel's valence edge less the insulator's, and that for electrons is the insulator's conduction edge less the channel's. By our own rule, the glass's valence edge passes over one filled level for every 20 anions, which in oxides usually puts it 0.2 to 0.7 eV under the highest, and with nitrogen can put it further. Its conduction edge passes over up to as many empty levels that are spread over fewer than ten atoms.", "run_times": ["r²SCAN and HSE06 on the channel in our DFT code, 2 runs (3 to 12 atoms): 8 to 30 s each on 16 vCPUs (AMD EPYC, Intel Xeon).", "melt, quench and vibrations of the glass with PET-MAD, 6 runs (114 atoms): 2,538 to 2,713 s each on 4 vCPUs (AMD EPYC).", "r²SCAN relaxation of the glass in our DFT code, 6 runs (114 atoms): 170 to 969 s each on 16 vCPUs (AMD EPYC, Intel Xeon).", "levels of the glass in our DFT code, once with HSE06 and twice with dielectric-dependent PBE0, 6 runs (114 atoms): 505 to 909 s each on 16 vCPUs (AMD EPYC, Intel Xeon).", "melt and quench of the film with PET-MAD, 16 runs (126 atoms): 1,660 to 2,568 s each on 4 vCPUs (AMD EPYC).", "relaxation of the sheet on the film with PET-MAD and D3, 16 runs (162 atoms): 400 to 730 s each on 4 vCPUs (AMD EPYC).", "r²SCAN+rVV10 relaxation of the stack in our DFT code, 16 runs (162 atoms): 93 to 201 s each on 16 vCPUs (AMD EPYC, Intel Xeon)."]}